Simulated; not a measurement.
{"formula": "Na2Mg2NiH6", "space_group": "Pnma", "property": "point defect", "of": {"defect": "Mg vacancy"}, "method": {"name": "r²SCAN supercell at one k-point, searched from several starting structures in PBEsol, corrected for its size, and set against HSE06's band edges", "program": "VASP 6.6.1, with our DFT code for the band edges and the permittivity, our DFT code for the search for higher spins, and pydefect 0.10.1 for the correction"}, "notes": ["Charges from +2 to −2 were calculated, in a supercell of 88 atoms whose images lie 9.9 Å apart. There, at one mean-value k-point, away from Γ, VASP relaxed 14 defect structures with PBEsol, and then, with r²SCAN, the best at each charge that the defect held. A relaxation stops, often at its first step in the second functional, once it is predicted to gain under 4 meV more in the first or 8 meV in the second, and that gain is counted. One that runs out of steps may have up to 50 meV left. The size correction (after Kumagai and Oba) uses a static permittivity of 8.9 to 15.4 by axis.", "This method has missed carriers that trap themselves on low-spin Co in its oxides, so it may miss one on Ni here, and a level near a band edge may in truth be deeper.", "In such a compound of Ni, HSE06's gap may be too wide as well as too narrow, and the levels' depths err with it. The edges' error also passes into the formation energies of charged states, and of those with a shallow or localised carrier.", "The remaining notes are on the crystal's structure and ground state.", "The gap in r²SCAN is typically 20 to 30% too narrow, by our tests."], "caution": "Some of these results are doubtful; see the notes after them.", "values": {"host_band_gap_eV": 2.6, "stable_charges": null, "transition_levels": [{"charges": "0/-1", "above_valence_band_eV": null, "below_conduction_band_eV": null}, {"charges": "-1/-2", "above_valence_band_eV": 1.37, "below_conduction_band_eV": 1.24}], "formation_energy_with_fermi_level_at_valence_band_top_eV": {"0": null, "-1": 2.98, "-2": 4.35}, "formation_energy_with_fermi_level_in_mid_gap_eV": 1.68, "growth_for_these_energies": {"chemical_potentials_from_elements_at_0_K_eV": {"Mg": -0.08}, "in_equilibrium_with": ["solid NaH from the Materials Project", "solid Mg₂Ni from the Materials Project", "solid MgNi₂ from the Materials Project"]}, "opposite_growth": {"chemical_potentials_from_elements_at_0_K_eV": {"Mg": -0.02}, "in_equilibrium_with": ["solid NaH from the Materials Project", "solid Mg₂Ni from the Materials Project", "solid NaMgH₃ from the Materials Project"], "adds_to_formation_energy_eV": 0.06}, "unpaired_electrons": {"0": null, "-1": 1, "-2": 0}, "capture_of_a_carrier": {"charge_before": -2, "captures": "hole", "zero_phonon_line_eV": 1.37, "relaxation_energy_eV": null, "mean_phonon_energy_meV": null, "huang_rhys_factor": null, "classical_barrier_to_nonradiative_capture_eV": null, "emission_peak_if_radiative_eV": null, "emission_width_at_300_K_eV": null}}, "structure": {"cell": {"a": 11.311, "b": 8.36, "c": 5.345}, "sites": [["Na", "4c", 0.1063, 0.25, 0.0447], ["Na", "4c", 0.3287, 0.25, 0.5648], ["Mg", "8d", 0.1272, 0.5077, 0.5635], ["Ni", "4c", 0.4998, 0.25, 0.9443], ["H", "4c", 0.132, 0.25, 0.4731], ["H", "4c", 0.4088, 0.25, 0.1653], ["H", "8d", 0.0217, 0.6035, 0.2664], ["H", "8d", 0.2234, 0.4843, 0.8711]], "relaxed_in": "r²SCAN", "starting_structure": "a measured one from the Crystallography Open Database"}, "ground_state": {"method": "r²SCAN", "program": "our DFT code", "energy_above_hull_meV_per_atom": 0, "magnetic_order": "none"}, "notes_on_the_results": {"notes": ["Aligned by the mean electrostatic potential, HSE06's valence-band top lies 0.54 eV below r²SCAN's, and its conduction-band bottom 0.09 eV above r²SCAN's, whose gap is 1.97 eV with the supercell's settings. Unless it is said below, a deep level stays put while those edges move, so its depth changes by that edge's shift.", "It isn't clear whether one of its orbitals shifts with a band edge from r²SCAN to HSE06, which leaves its donor level and its acceptor level unsettled.", "At a charge of 0, its 6 nearest H (at first 1.98 to 2.21 Å away) move by 0.1 to 0.4 Å outwards. At a charge of −1, with one unpaired electron and 69% of the atoms' spin on two Ni, its 6 nearest H (at first 1.98 to 2.21 Å away) move by up to 0.3 Å outwards. At a charge of −2, its 6 nearest H (at first 1.98 to 2.21 Å away) move by 0.1 to 0.4 Å outwards.", "By these energies the crystal can't form from H₂ at 1000 K and 1 bar (−0.71 eV for H), so the growth that needs the least of that gas is taken, whether or not it is the best.", "Where a closed shell's last filled and first empty orbitals lay close in energy and were at least partly localised, our DFT code relaxed it in r²SCAN both without spin and as a triplet. For the charge of 0, where they lay 0.04 eV apart, the triplet puts a hole into the valence band, and so isn't counted as a state of the defect; its total energy is 0.14 eV lower than the closed shell's. With the true, wider gap the defect might hold such a triplet, so the spin at 0 is unsure in r²SCAN. No state with opposed spins and no net moment was sought.", "At a charge of −2 the defect can capture a hole from the valence-band top, which frees 1.37 eV. The energy that the atoms then give to phonons is uncertain, since before they move the captured carrier may lie partly in a band, so it isn't given, and nor is what follows from it. Any error in HSE06's gap passes into these energies.", "This method gives each carrier all of its band edge's move from r²SCAN to HSE06, or none of it, though a carrier may really take a part. Carriers that several atoms near the defect share are given none, which may leave the calculated state too low at a charge of 0 and −1. So the energy at a charge of 0 turns on that, and isn't settled. That leaves the list of stable charges and the level (0/−1) unsettled.", "These numbers aren't settled, and are only for information. The charges that came out stable are 0, −1 and −2. With the Fermi level at the valence-band top, the formation energy came out at 2.35 eV at a charge of 0. Counted from the valence-band top, the runs put the level (0/−1) at 0.63 eV.", "With the Fermi level less than 0.43 eV below the conduction-band bottom its energy is below zero, so it would form until it had pushed the Fermi level back."], "on_the_method": {"known_error": "This sort of defect wasn't checked systematically, but donors' levels deeper than 0.1 eV were 0.4 eV from measured ones on average, and anion vacancies' 0.6 eV; formation energies were 0.5 eV off for Schottky and Frenkel pairs, nearly all in halides, and a like calculation of neutral oxygen vacancies was 0.8 eV off."}}, "run_times": {"this_property": ["Our DFT code, r²SCAN single point (44 atoms, 24 k-points): 22 s on 4 vCPUs (AMD EPYC).", "Our DFT code, HSE06 single point with band energies (44 atoms, 30 k-points, bands at 3 k-points): 2.3 min on 32 vCPUs (AMD EPYC).", "Our DFT code, r²SCAN single point with band energies (44 atoms, 54 k-points, bands at 4 k-points): 10 s on 16 vCPUs (AMD EPYC).", "Our DFT code, r²SCAN DFPT Γ-point phonons, permittivity and Born charges with their ground state (44 atoms, 36 k-points, further k-points of its own for the field's response): 2.5 min on 16 vCPUs (AMD EPYC).", "pydefect, finite-size charge corrections, 15 runs: 2 to 3 s each on 4 vCPUs (AMD EPYC), summing to 36 s.", "Our DFT code, r²SCAN relaxation of a supercell's atoms, to compare its spins, 2 runs (87 atoms, 1 k-point): 69 s (2 steps) and 5.1 min (spin-polarised, 7 steps) on 4 vCPUs (Intel Xeon).", "Its runs, timed or not, include those on the perfect crystal, and any on an element, but not those behind its hull of competing phases."]}}